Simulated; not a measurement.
{"formula": "LaCdSbO", "space_group": "P4/nmm", "property": "band gap", "method": {"name": "HSE06, without phonons or spin–orbit coupling, but for the values that name the coupling", "program": "dft", "known_error": "In our tests on 150 semiconductors to which it gave 1 to 4 eV, HSE06 missed the measured gap by 0.3 eV on average, and was up to about 1 eV too narrow in ionic ones."}, "notes": ["HSE06's band edges were sought on its k-mesh, at points where the ground state's bands lie at or near their edges, and where its own levels pointed to a narrower gap. So a place that symmetry doesn't fix is usually taken from those bands, and is only rough.", "The change that spin–orbit coupling makes to the gap is from HSE06 made self-consistent with it.", "In our tests on 16 gaps under 4 eV, HSE06 with the coupling was 0.2 eV narrower than measured on average, and it can be 1 eV narrower in an ionic crystal.", "Coordinates of k are in the reciprocal axes of the conventional cell."], "structure": {"origin_choice": 2, "cell": {"a": 4.348, "c": 9.797}, "sites": [["La", "2c", 0.25, 0.25, 0.3878], ["Cd", "2a", 0.75, 0.25, 0], ["Sb", "2c", 0.25, 0.25, 0.8032], ["O", "2b", 0.75, 0.25, 0.5]], "relaxed_in": "r²SCAN", "starting_structure": "a calculated one, made by putting other elements into a structure from the Materials Project or the Crystallography Open Database and relaxing it with the learned potential PET-OMat"}, "values": {"band_gap_eV": 1.33, "gap_type": "indirect", "valence_top_at": "Γ", "conduction_bottom_at": "near k = (0.48, 0.43, 0)", "least_direct_gap_eV": 1.45, "least_direct_gap_at": "Γ", "band_gap_with_spin_orbit_eV": 1.04, "least_direct_gap_with_spin_orbit_eV": 1.21}, "ground_state": {"method": "r²SCAN", "program": "dft", "energy_above_hull_meV_per_atom": 0, "band_gap_eV": 1.08, "band_gap_with_spin_orbit_eV": 0.83, "magnetic_order": "none"}, "run_times": {"this_property": ["HSE06 single point with band energies, 2 runs (8 atoms): 7 s (18 k-points, bands at 2 k-points) and 23 s (72 k-points, bands at 3 k-points) on 16 vCPUs.", "HSE06+SOC single point with band energies (8 atoms, 18 k-points, bands at 2 k-points): 68 s on 16 vCPUs (Intel Xeon).", "Together these used 26 vCPU-minutes."]}}